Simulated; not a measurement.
{"formula": "Y2(CN2)3", "space_group": "R-3c", "property": "Seebeck coefficient against doping and temperature", "of": {"carriers": "electrons"}, "method": {"name": "Boltzmann equation at a constant relaxation time, on r²SCAN's bands with spin–orbit coupling", "program": "The DFT code and BoltzTraP2 26.3.1", "known_error": "In our only tests with gaps over 1 eV in r²SCAN, on three oxides and TiCoSb, whose gaps reach 2.2 eV, it fell short of all 14 measured coefficients, typically by a third. Our checks add no k-points between the lines that a note describes, so a value can occasionally be off by several times what they show, above all where many bands cross near an edge, as in a supercell."}, "notes": ["Each mass is that of one parabolic band with as many electrons and the same conductivity or Seebeck coefficient.", "The values without an axis are for grains of all orientations side by side.", "While one sign of carrier conducts, the coefficient depends on how the relaxation time changes with energy, and not on its length. The second set of values has scattering in proportion to the density of states, which in doped crystals missed measurements by more, nearly always falling short, and sometimes had the wrong sign.", "Doping only moves the Fermi level in the static crystal's bands, which is crude at 10²¹ per cm³. Phonon drag and polarons are left out, and whether the crystal can be so doped or so heated isn't calculated.", "The remaining notes are on the crystal's structure and ground state.", "The gap in r²SCAN is typically 20 to 30% too narrow, by our tests."], "caution": "Some of these results are doubtful; see the notes after them.", "values": {"net_doping_per_cm3": [1e+18, 1e+19, 1e+20, 1e+21], "seebeck_coefficient_microvolt_per_K": {"300 K": [-682, -484, -288, -115], "600 K": [-762, -563, -366, -173], "900 K": [-803, -605, -407, -211]}, "seebeck_coefficient_with_scattering_by_density_of_states_microvolt_per_K": {"300 K": [-634, -436, -241, -77], "600 K": [-724, -526, -329, -144], "900 K": [-785, -587, -390, -202]}, "seebeck_coefficient_by_axis_microvolt_per_K": {"a": {"300 K": [-682, -484, -287, -108], "600 K": [-753, -554, -356, -162], "900 K": [-786, -588, -389, -192]}, "c": {"300 K": [-683, -485, -290, -120], "600 K": [-768, -570, -372, -182], "900 K": [-815, -616, -418, -224]}}, "conductivity_over_relaxation_time_1e18_per_ohm_m_s": {"300 K": [0.016, 0.16, 1.6, 13], "600 K": [0.012, 0.12, 1.2, 10], "900 K": [0.0092, 0.092, 0.91, 8.4]}, "conductivity_over_relaxation_time_by_axis_1e18_per_ohm_m_s": {"a": {"300 K": [0.011, 0.11, 1.1, 8.5], "600 K": [0.0075, 0.075, 0.74, 6.5], "900 K": [0.0056, 0.056, 0.55, 4.9]}, "c": {"300 K": [0.027, 0.27, 2.7, 22], "600 K": [0.02, 0.2, 2.0, 18], "900 K": [0.016, 0.16, 1.6, 15]}}, "fermi_level_above_the_conduction_band_bottom_eV": {"300 K": [-0.15, -0.09, -0.03, 0.06], "600 K": [-0.35, -0.23, -0.11, 0.02], "900 K": [-0.58, -0.4, -0.22, -0.03]}, "conductivity_mass_in_electron_masses": {"300 K": [1.7, 1.7, 1.8, 2.2], "600 K": [2.4, 2.4, 2.4, 2.7], "900 K": [3.1, 3.1, 3.1, 3.4]}, "seebeck_mass_in_electron_masses": {"300 K": [4.3, 4.3, 4.3, 4.3], "600 K": [4.0, 4.0, 4.0, 3.8], "900 K": [3.7, 3.7, 3.7, 3.5]}, "highest_power_factor_over_relaxation_time_1e10_W_per_m_K2_s": {"300 K": 19, "600 K": 31, "900 K": 38}, "doping_at_that_power_factor_per_cm3": {"300 K": 5e+20, "600 K": 9e+20, "900 K": 1e+21}, "seebeck_coefficient_at_that_power_factor_microvolt_per_K": {"300 K": -166, "600 K": -180, "900 K": -211}, "gap_of_these_bands_eV": 4.4}, "structure": {"cell": {"a": 6.451, "c": 29.738}, "sites": [["Y", "12c", 0, 0, 0.1635], ["C", "18e", 0.2926, 0, 0.25], ["N", "36f", 0.0065, 0.4143, 0.9553]], "relaxed_in": "r²SCAN", "starting_structure": "a calculated one from the Materials Project"}, "ground_state": {"method": "r²SCAN", "program": "dft", "energy_above_hull_meV_per_atom": 7, "magnetic_order": "none"}, "notes_on_the_results": {"notes": ["The bands have a gap of 4.40 eV, against a gap of 4.40 eV without spin–orbit coupling.", "Within 0.3 eV of their bottom, the conduction bands have minima at a point near k = (0.21, 0, 0.5) (6 valleys), at the zone-boundary point k = (0, 0.5, 1) (3 valleys, 0.22 eV higher) and at a point near k = (0.01, 0.43, 0.75) (6 valleys, 0.30 eV higher). Here k is in the reciprocal axes of the conventional cell. Valleys with a barrier of under 15 meV between them count as one. Where two bands cross, the interpolation can make the crossing look like a valley.", "The sums count the calculated bands' states within 1.2 eV of the band edges, with BoltzTraP2's limit on the Fermi function's argument (fd._FD_XMAX) set to 60. For the second set, our script finds the mean squared velocity at each energy in bins of 0.005 meV, on up to eight randomly shifted k-meshes.", "BoltzTraP2 interpolated the bands from 419 k-points that symmetry leaves distinct, and misses further points near the edges by about 1 meV. The crystal's lattice planes lie up to 9.9 Å apart, so each k-point near a band edge was put on a line of 12 across the zone, at right angles to those planes. As a check, the sums were repeated with lines of half as many, and with a Fourier series that is smoother from one line to the next, each time with other random shifts. That changes the given tables of Seebeck coefficients and conductivities by 5% or less, with a coefficient's size taken as at least 86 μV/K and at most 500.", "The highest power factor is sought among the dopings of 10¹⁷ to 10²¹ per cm³ that give the coefficient the carriers' own sign, and leave the Fermi level within 0.5 eV of the gap. At 900 K it is still rising at one of those limits.", "The remaining notes are on the crystal's structure and ground state.", "The crystal lies 7 meV per atom above another structure of this formula, one built by analogy with a form of Tm₂C₃N₆, in space group C2/m."]}, "run_times": {"this_property": ["r²SCAN+SOC single point with band energies, 3 runs (22 atoms, 36 k-points): from 13 s (bands at 16 k-points) to 49 s (bands at 117 k-points) on 16 vCPUs (AMD EPYC), summing to 1.7 min.", "r²SCAN+SOC single point with band energies (22 atoms, 36 k-points, bands at 224 k-points): 93 s on 16 vCPUs (Intel Xeon).", "BoltzTraP2, band interpolation and Boltzmann transport, 3 runs (22 atoms, 21 bands): from 21 s (365 irreducible k-points) to 23 s (419 irreducible k-points) on 4 vCPUs (AMD EPYC), summing to 66 s.", "BoltzTraP2, band interpolation and search for valleys (22 atoms, 21 bands, 201 irreducible k-points): 3 s on 4 vCPUs (AMD EPYC).", "Together these used 57 vCPU-minutes."]}}